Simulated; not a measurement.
{"formula": "Ba2BN2F", "space_group": "Pnma", "property": "self-trapping of a carrier as a small polaron", "of": {"carrier": "electron"}, "method": {"name": "r²SCAN supercell at one k-point, searched from several distortions in PBEsol, with the carrier's self-interaction avoided by taking its energy from an orbital of the distorted, neutral cell and its forces from a run with a twentieth of it, and corrected for the cell's size", "program": "VASP 6.6.1, with our DFT code for the permittivities, and pydefect 0.10.1 for the correction", "known_error": "In 34 cases in oxides and halides, of which only three were free holes, it agreed with measurement on whether a carrier traps itself."}, "notes": ["The remaining notes are on the crystal's structure and ground state.", "The gap in r²SCAN is typically 20 to 30% too narrow, by our tests."], "caution": "Some of these results are doubtful; see the notes after them.", "structure": {"cell": {"a": 10.607, "b": 4.192, "c": 10.536}, "sites": [["Ba", "4c", 0.0287, 0.25, 0.1654], ["Ba", "4c", 0.1777, 0.25, 0.5144], ["B", "4c", 0.2226, 0.25, 0.8299], ["N", "4c", 0.1422, 0.25, 0.9293], ["N", "4c", 0.3111, 0.25, 0.7397], ["F", "4c", 0.4495, 0.25, 0.0949]], "relaxed_in": "r²SCAN", "starting_structure": "a guess, made by putting other elements into another crystal's structure, and relaxing or resizing it with learned potentials"}, "values": {"trapping_energy_eV": null}, "ground_state": {"method": "r²SCAN", "program": "our DFT code", "energy_above_hull_meV_per_atom": 0, "magnetic_order": "none"}, "notes_on_the_results": {"notes": ["The supercell has 72 atoms, and its images lie 10.5 Å apart. In that cell, at one mean-value k-point, away from Γ, VASP relaxed three starting distortions with PBEsol, and then with r²SCAN the lowest that stayed localised. In r²SCAN, at that k-point, the undistorted cell's lowest empty orbital is 92% on Ba, counting only what lies within spheres about the atoms, which would miss much of it if it is s-like. The electron's level is the energy of the lowest empty orbital of the distorted, neutral cell.", "The numbers below aren't settled, and the electron may not be trapped at all, since it is spread over many atoms, and bound only by the correction for the cell's size.", "The electron traps itself, and gains 0.21 eV over a free one at the conduction-band bottom. Its level lies 1.37 eV below that edge, and the distortion costs 1.16 eV of that. But little of this electron lies on any one atom. Beside defects, such electrons came out up to 1 eV deeper than in HSE06, so it may really be free.", "19% of its orbital is on one Ba, with 28% in all on two N, 13% on one B and 17% in all on two more Ba, up to 4.3 Å away. The first Ba's 3 bonds to F, of 2.63 to 2.68 Å, lengthen by 0.03 Å, and its 5 bonds to N, of 2.78 to 3.56 Å, lengthen by between 0.04 and 0.24 Å. At one B, the angle between its two bonds closes from 174° to 149°.", "These energies already include pydefect's correction for the cell's small size, mostly for the ions' polarisation beyond it. It lowers the electron's energy by 0.33 eV and deepens its level by 0.66 eV, but those parts depend on the supercell, and only the totals belong to the crystal. The correction uses a high-frequency permittivity of 3.4 to 3.9 by axis, and a static permittivity of 12.8 to 13.0 by axis.", "Hopping barrier: not settled, since at a hop's midpoint the carrier spreads too far for this cell to show whether it is still bound."]}, "run_times": {"this_property": ["Our DFT code, r²SCAN single point (24 atoms, 24 k-points): 17 s on 4 vCPUs (AMD EPYC).", "Our DFT code, r²SCAN DFPT Γ-point phonons, permittivity and Born charges with their ground state (24 atoms, 32 k-points, further k-points of its own for the field's response): 66 s on 16 vCPUs (AMD EPYC).", "pydefect, finite-size charge corrections, 2 runs: 3 to 7 s each on 4 vCPUs (AMD EPYC)."]}}